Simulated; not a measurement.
{"formula": "Ca3Pd2Si4", "space_group": "C2/m", "property": "orbital make-up of the electronic states", "method": {"name": "r²SCAN, with Löwdin's projections of the states", "program": "our DFT code", "known_error": "In our tests on 61 crystals, our DFT code and VASP agreed within 0.05 eV on a centre and 1 point on a share nine times in ten, but another choice of orbitals often changes a share by 10 to 60% of itself, and typically moves a centre by 0.1 eV, or by 0.3 for an early metal's d and 0.7 for a metal's p."}, "notes": ["Our DFT code projects the states on free atoms' orbitals, made orthogonal by Löwdin's method, and our own script averages over energy, so counts and shares are approximate.", "A shell's centre is the mean energy of the middle 80% of its filled states, over all its element's atoms, and its marks are the means around their 10% and 90% points. Its count includes its share of the bonds, so a formally empty shell has one too.", "Energies are from the Fermi level, and states are counted down to −12 eV, or −17 for Si 3p. A shell may have gaps between its marks, so its centre is a mean and needn't be a level. Weight in a distant band can pull a mark far out, and the centre too.", "Densities of states are of both spins, and are converged to about 5%, except beside narrow peaks and in dips. Those at the Fermi level are averaged over about 0.1 eV, so beside a steep edge they take in its tail.", "The rest of the states lies in shells that aren't named, such as most elements' outer s, or in no orbital, as between the atoms. Most metals' empty p shells aren't projected on, so their neighbours' counts and shares take in part of that weight.", "The empty d shell of Ca is projected on for the shares, and not for the counts.", "The d shell of Ca is wide enough to take in part of the neighbours' states, so its weight at the Fermi level can be too high."], "structure": {"cell": {"a": 10.524, "b": 4.196, "c": 8.317, "beta": 103.96}, "sites": [["Ca", "2a", 0, 0, 0], ["Ca", "4i", 0.3785, 0, 0.3017], ["Pd", "4i", 0.3234, 0, 0.6573], ["Si", "4i", 0.0972, 0, 0.4306], ["Si", "4i", 0.279, 0, 0.9317]], "relaxed_in": "r²SCAN", "starting_structure": "a calculated one from the Alexandria database"}, "values": {"filled_shells": {"Pd 4d": {"electrons_per_atom": 9.4, "centre_eV": -3.69, "lower_mark_eV": -5.0, "upper_mark_eV": -2.0}, "Si 3p": {"electrons_per_atom": 3.3, "centre_eV": -2.81, "lower_mark_eV": -5.9, "upper_mark_eV": -0.5}}, "states_at_the_fermi_level_per_eV_per_atom": 0.48, "mean_states_per_eV_per_atom_in_ranges_from_the_fermi_level": {"−1.5 to 0 eV": 0.46, "−0.3 to 0 eV": 0.53, "0 to 0.3 eV": 0.4, "0 to 1.5 eV": 0.37}, "shares_at_the_fermi_level_percent": {"Si 3p": 47, "Ca 3d": 27, "Pd 4d": 14, "the rest": 12}, "states_at_the_fermi_level_per_eV_per_atom_of_its_element": {"Ca 3d": 0.38, "Pd 4d": 0.3, "Si 3p": 0.51}}, "ground_state": {"method": "r²SCAN", "program": "our DFT code", "energy_above_hull_meV_per_atom": 97, "magnetic_order": "none"}, "notes_on_the_results": {"notes": ["Within 1.5 eV of the Fermi level the density of states, per eV and atom and averaged over about 0.1 eV, is highest (0.55) at −0.15 eV. Within 1.5 eV of the Fermi level it is lowest (0.29) at +0.90 eV."]}, "run_times": {"this_property": ["Our DFT code, r²SCAN single point with density of states, 2 runs (9 atoms, 405 k-points, 2,312-point k-mesh for the density of states): 21 s each on 16 vCPUs (AMD EPYC).", "Of these, the runs added for the analysis of the shells (methods run: r²SCAN) used 5.6 vCPU-minutes.", "Of these, the runs added for the analysis of the Fermi level (methods run: r²SCAN) used 5.6 vCPU-minutes.", "A calculation may also rest on runs that weren't added for it."]}}